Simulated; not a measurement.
{"material": "amorphous Al₂Ca₂O₅ on GaN", "family": "amorphous insulators on GaN and silicon carbide", "design": {"channel": "GaN", "host": "Al", "guest": "Ca", "share": 0.5, "nitrogen": 0}, "what": "one periodic stack of amorphous Al₂Ca₂O₅ and GaN(0001), with two interfaces", "formula": "Al28Ca28Ga120H18N120O79", "method": "Quenched from the melt with the learned potential PET-MAD, and partly relaxed in r²SCAN with the channel's inner planes held. The barriers use this stack's line-up, HSE06 edges for the channel, and dielectric-dependent PBE0 edges for the vibrating glass. The channel is two mirrored halves, whose backs are capped with hydrogen and face each other across a gap.", "check_against_measurements": {"summary": "Barriers for holes were compared with 18 photoemission values from three groups, mostly of simple oxides on GaN. A change of insulator within one group's values was 0.63 eV off, against 1.03 eV for predicting no change, but among the metal oxides alone it was hardly better than predicting no change. Barriers for electrons failed the same check (1.6 eV off, no better than no change), and oxynitrides, the interface's own dipole and the other properties are unchecked.", "properties": {"barrier for holes": {"bar": "missed, with an error in a change of 0.63 eV, where 0.5 was allowed and predicting no change gives 1.03", "least_change_taken_as_resolved": "0.65 eV"}}, "failed": {"barrier for electrons": "an error in a change of 1.63 eV, against a bar of 0.50 and 1.60 for predicting no change"}}, "known_limit": "Against 12 measured cases on GaN and SiC, ten of this method's conduction edges were within about 0.8 eV, as often high as low. MgO's was about 3 eV too low, and that of an oxide of Al and Ti 1.5 eV too high. So a change in the barrier for electrons between insulators was no better than predicting none.", "caveats": ["By our own rule, a cell is partly crystallised if its cations' strongest Bragg peak is over half a perfect crystal's. Glassy ones have 0.15 to 0.4 of it, and some lie between.", "The hybrid's gaps of these glasses can miss those of real films by about 2 eV either way. Silica's is 9.9 eV against a measured 8.9 (Afanas'ev and Stesmans, 2000), and MgO's barriers on GaN are 2.3 eV for holes and 0.1 for electrons, against a measured 1.2 and 2.8 (Supardan and colleagues, 2019)."], "against_photoemission": "This very pair wasn't compared. In the check's Al₂O₃ on GaN, the insulator's conduction edge over the channel's valence edge is 0.13 eV above the median of 3 series of measurements (whose values span 0.8 eV), and the barrier for holes is within 0.1 eV of the median of 2 series of measurements (whose values span 0.8 eV). In the check's Al₀.₆₄Ti₀.₃₆O₁.₆₈ on GaN, the insulator's conduction edge over the channel's valence edge is 1.55 eV above one group's measured value, and the barrier for holes is 0.66 eV above one group's measured value. This design may miss by another amount.", "quench_ps": 13.8, "partly_crystallised": false, "strongest_bragg_peak_of_the_cations": 0.27, "barriers_ev": {"electrons": 1.118, "holes": 2.077}, "r2scan_gap_at_one_k_point_ev": 2.421, "largest_force_left_ev_angstrom": 0.074, "structure_from_learned_potential": {"lattice_angstrom": [[9.567, 5.524, 0.0], [-9.567, 5.524, 0.0], [0.0, 0.0, 48.713]], "sites_fractional": [["Ga", 0.9985, 0.4966, 0.5738], ["Ga", 0.1695, 0.8298, 0.5751], ["Ga", 0.004, 0.0023, 0.5763], ["Ga", 0.1652, 0.3279, 0.5775], ["Ga", 0.3326, 0.6665, 0.5761], ["Ga", 0.3336, 0.1634, 0.5786], ["Ga", 0.4993, 0.499, 0.5754], ["Ga", 0.6717, 0.8327, 0.573], ["Ga", 0.503, 0.9991, 0.578], ["Ga", 0.6672, 0.3322, 0.5793], ["Ga", 0.8314, 0.6628, 0.5758], ["Ga", 0.8368, 0.1684, 0.5744], ["N", 0.1663, 0.6632, 0.5615], ["N", 0.3363, 0.9996, 0.5636], ["N", 0.17, 0.1661, 0.5634], ["N", 0.3304, 0.4968, 0.5638], ["N", 0.5011, 0.8323, 0.563], ["N", 0.4997, 0.3294, 0.5642], ["N", 0.6667, 0.6632, 0.5616], ["N", 0.8396, 0.0029, 0.5615], ["N", 0.668, 0.168, 0.5639], ["N", 0.831, 0.496, 0.5628], ["N", 0.0002, 0.8328, 0.564], ["N", 0.0041, 0.3325, 0.562], ["Ga", 0.1669, 0.6663, 0.5221], ["Ga", 0.3343, 0.0007, 0.5234], ["Ga", 0.1676, 0.1669, 0.5232], ["Ga", 0.3326, 0.4994, 0.5232], ["Ga", 0.4996, 0.8336, 0.5229], ["Ga", 0.5001, 0.332, 0.5237], ["Ga", 0.6666, 0.6658, 0.5221], ["Ga", 0.8348, 0.0008, 0.5221], ["Ga", 0.6663, 0.1672, 0.5234], ["Ga", 0.8321, 0.4988, 0.5228], ["Ga", 0.9998, 0.8333, 0.5231], ["Ga", 0.0012, 0.3331, 0.5223], ["N", 0.0, 0.5, 0.5095], ["N", 0.1667, 0.8333, 0.5095], ["N", 0.0, 0.0, 0.5095], ["N", 0.1667, 0.3333, 0.5095], ["N", 0.3333, 0.6667, 0.5095], ["N", 0.3333, 0.1667, 0.5095], ["N", 0.5, 0.5, 0.5095], ["N", 0.6667, 0.8333, 0.5095], ["N", 0.5, 0.0, 0.5095], ["N", 0.6667, 0.3333, 0.5095], ["N", 0.8333, 0.6667, 0.5095], ["N", 0.8333, 0.1667, 0.5095], ["Ga", 0.0, 0.5, 0.4693], ["Ga", 0.1667, 0.8333, 0.4693], ["Ga", 0.0, 0.0, 0.4693], ["Ga", 0.1667, 0.3333, 0.4693], ["Ga", 0.3333, 0.6667, 0.4693], ["Ga", 0.3333, 0.1667, 0.4693], ["Ga", 0.5, 0.5, 0.4693], ["Ga", 0.6667, 0.8333, 0.4693], ["Ga", 0.5, 0.0, 0.4693], ["Ga", 0.6667, 0.3333, 0.4693], ["Ga", 0.8333, 0.6667, 0.4693], ["Ga", 0.8333, 0.1667, 0.4693], ["N", 0.1667, 0.6667, 0.4562], ["N", 0.3333, 1.0, 0.4562], ["N", 0.1667, 0.1667, 0.4562], ["N", 0.3333, 0.5, 0.4562], ["N", 0.5, 0.8333, 0.4562], ["N", 0.5, 0.3333, 0.4562], ["N", 0.6667, 0.6667, 0.4562], ["N", 0.8333, 1.0, 0.4562], ["N", 0.6667, 0.1667, 0.4562], ["N", 0.8333, 0.5, 0.4562], ["N", 0.0, 0.8333, 0.4562], ["N", 1.0, 0.3333, 0.4562], ["Ga", 0.1667, 0.6667, 0.416], ["Ga", 0.3333, 1.0, 0.416], ["Ga", 0.1667, 0.1667, 0.416], ["Ga", 0.3333, 0.5, 0.416], ["Ga", 0.5, 0.8333, 0.416], ["Ga", 0.5, 0.3333, 0.416], ["Ga", 0.6667, 0.6667, 0.416], ["Ga", 0.8333, 1.0, 0.416], ["Ga", 0.6667, 0.1667, 0.416], ["Ga", 0.8333, 0.5, 0.416], ["Ga", 0.0, 0.8333, 0.416], ["Ga", 1.0, 0.3333, 0.416], ["N", 0.0, 0.5, 0.4029], ["N", 0.1667, 0.8333, 0.4029], ["N", 0.0, 0.0, 0.4029], ["N", 0.1667, 0.3333, 0.4029], ["N", 0.3333, 0.6667, 0.4029], ["N", 0.3333, 0.1667, 0.4029], ["N", 0.5, 0.5, 0.4029], ["N", 0.6667, 0.8333, 0.4029], ["N", 0.5, 0.0, 0.4029], ["N", 0.6667, 0.3333, 0.4029], ["N", 0.8333, 0.6667, 0.4029], ["N", 0.8333, 0.1667, 0.4029], ["Ga", 0.0, 0.5, 0.3627], ["Ga", 0.1667, 0.8333, 0.3627], ["Ga", 0.0, 0.0, 0.3627], ["Ga", 0.1667, 0.3333, 0.3627], ["Ga", 0.3333, 0.6667, 0.3627], ["Ga", 0.3333, 0.1667, 0.3627], ["Ga", 0.5, 0.5, 0.3627], ["Ga", 0.6667, 0.8333, 0.3627], ["Ga", 0.5, 0.0, 0.3627], ["Ga", 0.6667, 0.3333, 0.3627], ["Ga", 0.8333, 0.6667, 0.3627], ["Ga", 0.8333, 0.1667, 0.3627], ["N", 0.1667, 0.6667, 0.3496], ["N", 0.3333, 1.0, 0.3496], ["N", 0.1667, 0.1667, 0.3496], ["N", 0.3333, 0.5, 0.3496], ["N", 0.5, 0.8333, 0.3496], ["N", 0.5, 0.3333, 0.3496], ["N", 0.6667, 0.6667, 0.3496], ["N", 0.8333, 1.0, 0.3496], ["N", 0.6667, 0.1667, 0.3496], ["N", 0.8333, 0.5, 0.3496], ["N", 0.0, 0.8333, 0.3496], ["N", 1.0, 0.3333, 0.3496], ["H", 0.3333, 1.0, 0.3286], ["H", 0.1667, 0.1667, 0.3286], ["H", 0.3333, 0.5, 0.3286], ["H", 0.5, 0.8333, 0.3286], ["H", 0.6667, 0.6667, 0.3286], ["H", 0.6667, 0.1667, 0.3286], ["H", 0.8333, 0.5, 0.3286], ["H", 0.0, 0.8333, 0.3286], ["H", 1.0, 0.3333, 0.3286], ["Ga", 0.9972, 0.4993, 0.9982], ["Ga", 0.1743, 0.8418, 0.9991], ["Ga", 0.0055, 0.0006, 0.9998], ["Ga", 0.171, 0.3362, 0.9985], ["Ga", 0.3307, 0.6627, 0.0012], ["Ga", 0.3448, 0.1757, 1.0], ["Ga", 0.5047, 0.5039, 0.0018], ["Ga", 0.6638, 0.834, 0.9996], ["Ga", 0.5021, 0.0046, 0.0018], ["Ga", 0.6733, 0.3354, 0.0012], ["Ga", 0.8379, 0.6676, 0.9962], ["Ga", 0.8379, 0.1666, 0.0011], ["N", 0.1652, 0.6673, 0.0119], ["N", 0.3373, 0.0065, 0.0139], ["N", 0.1735, 0.1713, 0.0125], ["N", 0.3351, 0.5, 0.0141], ["N", 0.4971, 0.8338, 0.0132], ["N", 0.5093, 0.3393, 0.0141], ["N", 0.6732, 0.672, 0.0121], ["N", 0.8343, 0.9981, 0.0129], ["N", 0.6713, 0.1679, 0.0141], ["N", 0.8363, 0.5033, 0.0132], ["N", 0.0029, 0.8317, 0.0122], ["N", 0.004, 0.3359, 0.0124], ["Ga", 0.1658, 0.6666, 0.0526], ["Ga", 0.3332, 0.0007, 0.0536], ["Ga", 0.1677, 0.1676, 0.0527], ["Ga", 0.333, 0.4993, 0.0536], ["Ga", 0.4998, 0.8332, 0.0534], ["Ga", 0.5011, 0.3337, 0.0537], ["Ga", 0.6689, 0.6678, 0.0526], ["Ga", 0.8336, 0.9995, 0.0531], ["Ga", 0.6675, 0.1672, 0.0538], ["Ga", 0.8342, 0.5013, 0.0529], ["Ga", 0.9999, 0.8323, 0.0524], ["Ga", 0.0012, 0.3344, 0.0528], ["N", 0.0, 0.5, 0.0665], ["N", 0.1667, 0.8333, 0.0665], ["N", 0.0, 0.0, 0.0665], ["N", 0.1667, 0.3333, 0.0665], ["N", 0.3333, 0.6667, 0.0665], ["N", 0.3333, 0.1667, 0.0665], ["N", 0.5, 0.5, 0.0665], ["N", 0.6667, 0.8333, 0.0665], ["N", 0.5, 0.0, 0.0665], ["N", 0.6667, 0.3333, 0.0665], ["N", 0.8333, 0.6667, 0.0665], ["N", 0.8333, 0.1667, 0.0665], ["Ga", 0.0, 0.5, 0.1066], ["Ga", 0.1667, 0.8333, 0.1066], ["Ga", 0.0, 0.0, 0.1066], ["Ga", 0.1667, 0.3333, 0.1066], ["Ga", 0.3333, 0.6667, 0.1066], ["Ga", 0.3333, 0.1667, 0.1066], ["Ga", 0.5, 0.5, 0.1066], ["Ga", 0.6667, 0.8333, 0.1066], ["Ga", 0.5, 0.0, 0.1066], ["Ga", 0.6667, 0.3333, 0.1066], ["Ga", 0.8333, 0.6667, 0.1066], ["Ga", 0.8333, 0.1667, 0.1066], ["N", 0.1667, 0.6667, 0.1198], ["N", 0.3333, 1.0, 0.1198], ["N", 0.1667, 0.1667, 0.1198], ["N", 0.3333, 0.5, 0.1198], ["N", 0.5, 0.8333, 0.1198], ["N", 0.5, 0.3333, 0.1198], ["N", 0.6667, 0.6667, 0.1198], ["N", 0.8333, 1.0, 0.1198], ["N", 0.6667, 0.1667, 0.1198], ["N", 0.8333, 0.5, 0.1198], ["N", 0.0, 0.8333, 0.1198], ["N", 1.0, 0.3333, 0.1198], ["Ga", 0.1667, 0.6667, 0.1599], ["Ga", 0.3333, 1.0, 0.1599], ["Ga", 0.1667, 0.1667, 0.1599], ["Ga", 0.3333, 0.5, 0.1599], ["Ga", 0.5, 0.8333, 0.1599], ["Ga", 0.5, 0.3333, 0.1599], ["Ga", 0.6667, 0.6667, 0.1599], ["Ga", 0.8333, 1.0, 0.1599], ["Ga", 0.6667, 0.1667, 0.1599], ["Ga", 0.8333, 0.5, 0.1599], ["Ga", 0.0, 0.8333, 0.1599], ["Ga", 1.0, 0.3333, 0.1599], ["N", 0.0, 0.5, 0.1731], ["N", 0.1667, 0.8333, 0.1731], ["N", 0.0, 0.0, 0.1731], ["N", 0.1667, 0.3333, 0.1731], ["N", 0.3333, 0.6667, 0.1731], ["N", 0.3333, 0.1667, 0.1731], ["N", 0.5, 0.5, 0.1731], ["N", 0.6667, 0.8333, 0.1731], ["N", 0.5, 0.0, 0.1731], ["N", 0.6667, 0.3333, 0.1731], ["N", 0.8333, 0.6667, 0.1731], ["N", 0.8333, 0.1667, 0.1731], ["Ga", 0.0, 0.5, 0.2133], ["Ga", 0.1667, 0.8333, 0.2133], ["Ga", 0.0, 0.0, 0.2133], ["Ga", 0.1667, 0.3333, 0.2133], ["Ga", 0.3333, 0.6667, 0.2133], ["Ga", 0.3333, 0.1667, 0.2133], ["Ga", 0.5, 0.5, 0.2133], ["Ga", 0.6667, 0.8333, 0.2133], ["Ga", 0.5, 0.0, 0.2133], ["Ga", 0.6667, 0.3333, 0.2133], ["Ga", 0.8333, 0.6667, 0.2133], ["Ga", 0.8333, 0.1667, 0.2133], ["N", 0.1667, 0.6667, 0.2264], ["N", 0.3333, 1.0, 0.2264], ["N", 0.1667, 0.1667, 0.2264], ["N", 0.3333, 0.5, 0.2264], ["N", 0.5, 0.8333, 0.2264], ["N", 0.5, 0.3333, 0.2264], ["N", 0.6667, 0.6667, 0.2264], ["N", 0.8333, 1.0, 0.2264], ["N", 0.6667, 0.1667, 0.2264], ["N", 0.8333, 0.5, 0.2264], ["N", 0.0, 0.8333, 0.2264], ["N", 1.0, 0.3333, 0.2264], ["H", 0.3333, 1.0, 0.2473], ["H", 0.1667, 0.1667, 0.2473], ["H", 0.3333, 0.5, 0.2473], ["H", 0.5, 0.8333, 0.2473], ["H", 0.6667, 0.6667, 0.2473], ["H", 0.6667, 0.1667, 0.2473], ["H", 0.8333, 0.5, 0.2473], ["H", 0.0, 0.8333, 0.2473], ["H", 1.0, 0.3333, 0.2473], ["Al", 0.8131, 0.4881, 0.9426], ["Ca", 0.3231, 0.9662, 0.6406], ["O", 0.356, 0.362, 0.9214], ["Ca", 0.4821, 0.3068, 0.6805], ["Ca", 0.2717, 0.7225, 0.7645], ["Ca", 0.1909, 0.1356, 0.9373], ["Al", 0.4911, 0.5657, 0.7823], ["Al", 0.9509, 0.0235, 0.8827], ["O", 0.4599, 0.6667, 0.6735], ["Al", 0.704, 0.8519, 0.8041], ["Al", 0.7823, 0.3243, 0.7129], ["O", 0.0399, 0.4888, 0.8516], ["Ca", 0.8503, 0.7243, 0.7749], ["Al", 0.6544, 0.5049, 0.6264], ["Ca", 0.2344, 0.3505, 0.8841], ["O", 0.6243, 0.5226, 0.7758], ["O", 0.4869, 0.4921, 0.9643], ["O", 0.0033, 0.0166, 0.6164], ["O", 0.3339, 0.764, 0.7186], ["O", 0.7987, 0.889, 0.8979], ["O", 0.5061, 0.4324, 0.7197], ["Ca", 0.5308, 0.821, 0.6362], ["Ca", 0.939, 0.3922, 0.763], ["Al", 0.1836, 0.1565, 0.6378], ["Al", 0.5822, 0.836, 0.7492], ["O", 0.8626, 0.173, 0.6123], ["O", 0.435, 0.9544, 0.8524], ["O", 0.6472, 0.2423, 0.6887], ["Al", 0.4781, 0.7696, 0.9441], ["O", 0.5179, 0.0369, 0.9636], ["Ca", 0.676, 0.0107, 0.8786], ["O", 0.6207, 0.8453, 0.7145], ["Ca", 0.3402, 0.487, 0.6426], ["O", 0.149, 0.7253, 0.8889], ["O", 0.8245, 0.1599, 0.9629], ["O", 0.1642, 0.7991, 0.612], ["O", 0.8349, 0.6409, 0.9589], ["O", 0.6958, 0.1561, 0.9147], ["Al", 0.4973, 0.6144, 0.8457], ["O", 0.0378, 0.1591, 0.9065], ["Al", 0.6436, 0.4673, 0.7423], ["O", 0.4706, 0.9316, 0.6733], ["O", 0.7015, 0.2003, 0.8536], ["O", 0.1273, 0.3021, 0.7558], ["O", 0.6676, 0.3519, 0.6179], ["Al", 0.1343, 0.9907, 0.6986], ["Al", 0.4564, 0.8392, 0.8315], ["O", 0.6347, 0.8368, 0.9618], ["O", 0.7847, 0.637, 0.7311], ["Ca", 0.9902, 0.8111, 0.6372], ["O", 0.5271, 0.7784, 0.8578], ["Al", 0.6789, 0.1665, 0.9498], ["O", 0.5694, 0.5256, 0.8606], ["Ca", 0.652, 0.3085, 0.8888], ["O", 0.0064, 0.4826, 0.6117], ["Al", 0.9521, 0.656, 0.7246], ["O", 0.06, 0.8133, 0.7083], ["O", 0.5393, 0.9687, 0.7582], ["Ca", 0.9954, 0.3249, 0.9335], ["O", 0.8645, 0.2328, 0.7245], ["O", 0.4522, 0.6696, 0.7615], ["O", 0.2996, 0.7193, 0.8155], ["O", 0.07, 0.0047, 0.8604], ["O", 0.3305, 0.6406, 0.9628], ["Ca", 0.2492, 0.9639, 0.8746], ["O", 0.3568, 0.4076, 0.7951], ["O", 0.5108, 0.0009, 0.6155], ["O", 0.7079, 0.8552, 0.6094], ["O", 0.1093, 0.4413, 0.8007], ["Al", 0.5324, 0.1279, 0.8402], ["O", 0.4597, 0.6391, 0.9201], ["O", 0.6422, 0.4408, 0.9233], ["O", 0.5405, 0.1536, 0.8043], ["Al", 0.9885, 0.0318, 0.8312], ["Ca", 0.1459, 0.6791, 0.9377], ["O", 0.1374, 0.0045, 0.6613], ["Ca", 0.638, 0.6514, 0.696], ["O", 0.6644, 0.517, 0.6623], ["Al", 0.84, 0.0085, 0.6242], ["O", 0.32, 0.6686, 0.6141], ["Al", 0.345, 0.4904, 0.9448], ["O", 0.4525, 0.2121, 0.855], ["Al", 0.368, 0.9792, 0.9414], ["Al", 0.0406, 0.5431, 0.8859], ["O", 0.3142, 0.105, 0.7081], ["Al", 0.6284, 0.0806, 0.7868], ["Ca", 0.1526, 0.6119, 0.6902], ["O", 0.3209, 0.0529, 0.9151], ["Ca", 0.5037, 0.3552, 0.8203], ["Ca", 0.6757, 0.1447, 0.6471], ["O", 0.571, 0.6746, 0.812], ["O", 0.5099, 0.5075, 0.613], ["Ca", 0.2557, 0.2772, 0.7214], ["O", 0.8997, 0.293, 0.6596], ["O", 0.7681, 0.9886, 0.6565], ["O", 0.0443, 0.0724, 0.7137], ["O", 0.1829, 0.3547, 0.9604], ["Al", 0.4682, 0.7986, 0.6946], ["O", 0.2214, 0.8699, 0.9624], ["O", 0.8104, 0.1869, 0.7857], ["Ca", 0.9205, 0.1012, 0.753], ["O", 0.0119, 0.0037, 0.9631], ["Ca", 0.8594, 0.4768, 0.6571], ["O", 0.1528, 0.4907, 0.9042], ["O", 0.7344, 0.866, 0.768], ["O", 0.0723, 0.6804, 0.6561], ["O", 0.6939, 0.3263, 0.9625], ["Ca", 0.6534, 0.6389, 0.9031], ["Al", 0.1743, 0.3279, 0.7903], ["O", 0.976, 0.4927, 0.9601], ["O", 0.2724, 0.284, 0.6648], ["Ca", 0.9084, 0.1329, 0.6881], ["Ca", 0.8997, 0.2636, 0.8299], ["O", 0.8147, 0.6408, 0.6135], ["O", 0.8932, 0.4826, 0.9084], ["O", 0.9204, 0.5033, 0.7052], ["O", 0.6086, 0.9397, 0.8108], ["O", 0.3885, 0.2023, 0.9628], ["O", 0.0173, 0.6433, 0.7577], ["O", 0.1522, 0.4993, 0.6517], ["O", 0.0795, 0.1749, 0.8099], ["O", 0.3054, 0.141, 0.6162], ["Ca", 0.4717, 0.0408, 0.7157], ["Al", 0.0186, 0.3467, 0.6318], ["Ca", 0.3435, 0.7028, 0.8886], ["Ca", 0.8363, 0.9778, 0.9411], ["O", 0.1474, 0.3023, 0.6167], ["Al", 0.1514, 0.6354, 0.6284], ["Al", 0.4882, 0.3591, 0.9434], ["O", 0.31, 0.521, 0.849], ["O", 0.4057, 0.8525, 0.9248], ["Al", 0.1881, 0.5492, 0.8295], ["O", 0.7116, 0.3543, 0.7434], ["O", 0.8866, 0.0783, 0.8537], ["O", 0.8697, 0.8798, 0.813]]}, "structure_after_r2scan": {"lattice_angstrom": [[9.567, 5.524, 0.0], [-9.567, 5.524, 0.0], [0.0, 0.0, 48.713]], "sites_fractional": [["Ga", 0.996, 0.4957, 0.5738], ["Ga", 0.1666, 0.829, 0.5751], ["Ga", 0.0008, 0.0018, 0.5763], ["Ga", 0.1623, 0.3271, 0.5776], ["Ga", 0.3294, 0.6657, 0.5762], ["Ga", 0.3307, 0.1633, 0.5786], ["Ga", 0.4967, 0.4985, 0.5755], ["Ga", 0.6686, 0.8315, 0.5728], ["Ga", 0.5002, 0.999, 0.5777], ["Ga", 0.6649, 0.3324, 0.5792], ["Ga", 0.8289, 0.6624, 0.5758], ["Ga", 0.8342, 0.1678, 0.5743], ["N", 0.1637, 0.6625, 0.5616], ["N", 0.3333, 0.9993, 0.5636], ["N", 0.1672, 0.1657, 0.5635], ["N", 0.3279, 0.4962, 0.5639], ["N", 0.4981, 0.8315, 0.563], ["N", 0.4975, 0.3291, 0.5642], ["N", 0.6643, 0.6624, 0.5616], ["N", 0.8369, 0.0023, 0.5616], ["N", 0.6659, 0.168, 0.5639], ["N", 0.8292, 0.4958, 0.5628], ["N", 0.9978, 0.8326, 0.564], ["N", 0.0018, 0.3318, 0.5621], ["Ga", 0.1667, 0.6663, 0.5222], ["Ga", 0.3339, 0.0007, 0.5234], ["Ga", 0.1673, 0.1669, 0.5232], ["Ga", 0.3322, 0.4993, 0.5233], ["Ga", 0.4991, 0.8335, 0.5229], ["Ga", 0.4998, 0.332, 0.5237], ["Ga", 0.6664, 0.6656, 0.5221], ["Ga", 0.8346, 0.0009, 0.5221], ["Ga", 0.666, 0.1674, 0.5234], ["Ga", 0.8319, 0.4988, 0.5229], ["Ga", 0.9995, 0.8334, 0.5231], ["Ga", 0.0011, 0.3332, 0.5224], ["N", 0.0, 0.5, 0.5095], ["N", 0.1667, 0.8333, 0.5095], ["N", 0.0, 0.0, 0.5095], ["N", 0.1667, 0.3333, 0.5095], ["N", 0.3333, 0.6667, 0.5095], ["N", 0.3333, 0.1667, 0.5095], ["N", 0.5, 0.5, 0.5095], ["N", 0.6667, 0.8333, 0.5095], ["N", 0.5, 0.0, 0.5095], ["N", 0.6667, 0.3333, 0.5095], ["N", 0.8333, 0.6667, 0.5095], ["N", 0.8333, 0.1667, 0.5095], ["Ga", 0.0, 0.5, 0.4693], ["Ga", 0.1667, 0.8333, 0.4693], ["Ga", 0.0, 0.0, 0.4693], ["Ga", 0.1667, 0.3333, 0.4693], ["Ga", 0.3333, 0.6667, 0.4693], ["Ga", 0.3333, 0.1667, 0.4693], ["Ga", 0.5, 0.5, 0.4693], ["Ga", 0.6667, 0.8333, 0.4693], ["Ga", 0.5, 0.0, 0.4693], ["Ga", 0.6667, 0.3333, 0.4693], ["Ga", 0.8333, 0.6667, 0.4693], ["Ga", 0.8333, 0.1667, 0.4693], ["N", 0.1667, 0.6667, 0.4562], ["N", 0.3333, 1.0, 0.4562], ["N", 0.1667, 0.1667, 0.4562], ["N", 0.3333, 0.5, 0.4562], ["N", 0.5, 0.8333, 0.4562], ["N", 0.5, 0.3333, 0.4562], ["N", 0.6667, 0.6667, 0.4562], ["N", 0.8333, 1.0, 0.4562], ["N", 0.6667, 0.1667, 0.4562], ["N", 0.8333, 0.5, 0.4562], ["N", 0.0, 0.8333, 0.4562], ["N", 1.0, 0.3333, 0.4562], ["Ga", 0.1667, 0.6667, 0.416], ["Ga", 0.3333, 1.0, 0.416], ["Ga", 0.1667, 0.1667, 0.416], ["Ga", 0.3333, 0.5, 0.416], ["Ga", 0.5, 0.8333, 0.416], ["Ga", 0.5, 0.3333, 0.416], ["Ga", 0.6667, 0.6667, 0.416], ["Ga", 0.8333, 1.0, 0.416], ["Ga", 0.6667, 0.1667, 0.416], ["Ga", 0.8333, 0.5, 0.416], ["Ga", 0.0, 0.8333, 0.416], ["Ga", 1.0, 0.3333, 0.416], ["N", 0.0, 0.5, 0.4029], ["N", 0.1667, 0.8333, 0.4029], ["N", 0.0, 0.0, 0.4029], ["N", 0.1667, 0.3333, 0.4029], ["N", 0.3333, 0.6667, 0.4029], ["N", 0.3333, 0.1667, 0.4029], ["N", 0.5, 0.5, 0.4029], ["N", 0.6667, 0.8333, 0.4029], ["N", 0.5, 0.0, 0.4029], ["N", 0.6667, 0.3333, 0.4029], ["N", 0.8333, 0.6667, 0.4029], ["N", 0.8333, 0.1667, 0.4029], ["Ga", 0.0, 0.5, 0.3627], ["Ga", 0.1667, 0.8333, 0.3627], ["Ga", 0.0, 0.0, 0.3627], ["Ga", 0.1667, 0.3333, 0.3627], ["Ga", 0.3333, 0.6667, 0.3627], ["Ga", 0.3333, 0.1667, 0.3627], ["Ga", 0.5, 0.5, 0.3627], ["Ga", 0.6667, 0.8333, 0.3627], ["Ga", 0.5, 0.0, 0.3627], ["Ga", 0.6667, 0.3333, 0.3627], ["Ga", 0.8333, 0.6667, 0.3627], ["Ga", 0.8333, 0.1667, 0.3627], ["N", 0.1667, 0.6667, 0.3496], ["N", 0.3333, 1.0, 0.3496], ["N", 0.1667, 0.1667, 0.3496], ["N", 0.3333, 0.5, 0.3496], ["N", 0.5, 0.8333, 0.3496], ["N", 0.5, 0.3333, 0.3496], ["N", 0.6667, 0.6667, 0.3496], ["N", 0.8333, 1.0, 0.3496], ["N", 0.6667, 0.1667, 0.3496], ["N", 0.8333, 0.5, 0.3496], ["N", 0.0, 0.8333, 0.3496], ["N", 1.0, 0.3333, 0.3496], ["H", 0.3333, 1.0, 0.3286], ["H", 0.1667, 0.1667, 0.3286], ["H", 0.3333, 0.5, 0.3286], ["H", 0.5, 0.8333, 0.3286], ["H", 0.6667, 0.6667, 0.3286], ["H", 0.6667, 0.1667, 0.3286], ["H", 0.8333, 0.5, 0.3286], ["H", 0.0, 0.8333, 0.3286], ["H", 1.0, 0.3333, 0.3286], ["Ga", 0.9956, 0.4989, 0.9983], ["Ga", 0.1729, 0.8417, 0.9994], ["Ga", 0.0032, 0.0001, 0.9995], ["Ga", 0.1693, 0.3362, 0.9987], ["Ga", 0.3294, 0.6626, 0.0014], ["Ga", 0.3431, 0.1755, 0.9999], ["Ga", 0.5029, 0.5037, 0.0019], ["Ga", 0.662, 0.8337, 0.9994], ["Ga", 0.5002, 0.0043, 0.0019], ["Ga", 0.672, 0.3353, 0.0013], ["Ga", 0.8367, 0.6672, 0.9965], ["Ga", 0.836, 0.1663, 0.001], ["N", 0.1641, 0.6674, 0.012], ["N", 0.3362, 0.0068, 0.014], ["N", 0.1718, 0.1708, 0.0123], ["N", 0.3337, 0.4999, 0.0142], ["N", 0.4959, 0.8338, 0.0131], ["N", 0.5079, 0.3392, 0.0139], ["N", 0.6717, 0.672, 0.012], ["N", 0.8325, 0.9978, 0.0128], ["N", 0.6698, 0.1678, 0.014], ["N", 0.8349, 0.5028, 0.0133], ["N", 0.0018, 0.8321, 0.0122], ["N", 0.0023, 0.3354, 0.0124], ["Ga", 0.1655, 0.6666, 0.0526], ["Ga", 0.3331, 0.0008, 0.0536], ["Ga", 0.1675, 0.1675, 0.0526], ["Ga", 0.3328, 0.4993, 0.0537], ["Ga", 0.4997, 0.8333, 0.0534], ["Ga", 0.501, 0.3337, 0.0537], ["Ga", 0.6687, 0.6679, 0.0526], ["Ga", 0.8333, 0.9994, 0.053], ["Ga", 0.6674, 0.1672, 0.0538], ["Ga", 0.834, 0.5012, 0.053], ["Ga", 0.9997, 0.8324, 0.0524], ["Ga", 0.0009, 0.3343, 0.0528], ["N", 0.0, 0.5, 0.0665], ["N", 0.1667, 0.8333, 0.0665], ["N", 0.0, 0.0, 0.0665], ["N", 0.1667, 0.3333, 0.0665], ["N", 0.3333, 0.6667, 0.0665], ["N", 0.3333, 0.1667, 0.0665], ["N", 0.5, 0.5, 0.0665], ["N", 0.6667, 0.8333, 0.0665], ["N", 0.5, 0.0, 0.0665], ["N", 0.6667, 0.3333, 0.0665], ["N", 0.8333, 0.6667, 0.0665], ["N", 0.8333, 0.1667, 0.0665], ["Ga", 0.0, 0.5, 0.1066], ["Ga", 0.1667, 0.8333, 0.1066], ["Ga", 0.0, 0.0, 0.1066], ["Ga", 0.1667, 0.3333, 0.1066], ["Ga", 0.3333, 0.6667, 0.1066], ["Ga", 0.3333, 0.1667, 0.1066], ["Ga", 0.5, 0.5, 0.1066], ["Ga", 0.6667, 0.8333, 0.1066], ["Ga", 0.5, 0.0, 0.1066], ["Ga", 0.6667, 0.3333, 0.1066], ["Ga", 0.8333, 0.6667, 0.1066], ["Ga", 0.8333, 0.1667, 0.1066], ["N", 0.1667, 0.6667, 0.1198], ["N", 0.3333, 1.0, 0.1198], ["N", 0.1667, 0.1667, 0.1198], ["N", 0.3333, 0.5, 0.1198], ["N", 0.5, 0.8333, 0.1198], ["N", 0.5, 0.3333, 0.1198], ["N", 0.6667, 0.6667, 0.1198], ["N", 0.8333, 1.0, 0.1198], ["N", 0.6667, 0.1667, 0.1198], ["N", 0.8333, 0.5, 0.1198], ["N", 0.0, 0.8333, 0.1198], ["N", 1.0, 0.3333, 0.1198], ["Ga", 0.1667, 0.6667, 0.1599], ["Ga", 0.3333, 1.0, 0.1599], ["Ga", 0.1667, 0.1667, 0.1599], ["Ga", 0.3333, 0.5, 0.1599], ["Ga", 0.5, 0.8333, 0.1599], ["Ga", 0.5, 0.3333, 0.1599], ["Ga", 0.6667, 0.6667, 0.1599], ["Ga", 0.8333, 1.0, 0.1599], ["Ga", 0.6667, 0.1667, 0.1599], ["Ga", 0.8333, 0.5, 0.1599], ["Ga", 0.0, 0.8333, 0.1599], ["Ga", 1.0, 0.3333, 0.1599], ["N", 0.0, 0.5, 0.1731], ["N", 0.1667, 0.8333, 0.1731], ["N", 0.0, 0.0, 0.1731], ["N", 0.1667, 0.3333, 0.1731], ["N", 0.3333, 0.6667, 0.1731], ["N", 0.3333, 0.1667, 0.1731], ["N", 0.5, 0.5, 0.1731], ["N", 0.6667, 0.8333, 0.1731], ["N", 0.5, 0.0, 0.1731], ["N", 0.6667, 0.3333, 0.1731], ["N", 0.8333, 0.6667, 0.1731], ["N", 0.8333, 0.1667, 0.1731], ["Ga", 0.0, 0.5, 0.2133], ["Ga", 0.1667, 0.8333, 0.2133], ["Ga", 0.0, 0.0, 0.2133], ["Ga", 0.1667, 0.3333, 0.2133], ["Ga", 0.3333, 0.6667, 0.2133], ["Ga", 0.3333, 0.1667, 0.2133], ["Ga", 0.5, 0.5, 0.2133], ["Ga", 0.6667, 0.8333, 0.2133], ["Ga", 0.5, 0.0, 0.2133], ["Ga", 0.6667, 0.3333, 0.2133], ["Ga", 0.8333, 0.6667, 0.2133], ["Ga", 0.8333, 0.1667, 0.2133], ["N", 0.1667, 0.6667, 0.2264], ["N", 0.3333, 1.0, 0.2264], ["N", 0.1667, 0.1667, 0.2264], ["N", 0.3333, 0.5, 0.2264], ["N", 0.5, 0.8333, 0.2264], ["N", 0.5, 0.3333, 0.2264], ["N", 0.6667, 0.6667, 0.2264], ["N", 0.8333, 1.0, 0.2264], ["N", 0.6667, 0.1667, 0.2264], ["N", 0.8333, 0.5, 0.2264], ["N", 0.0, 0.8333, 0.2264], ["N", 1.0, 0.3333, 0.2264], ["H", 0.3333, 1.0, 0.2473], ["H", 0.1667, 0.1667, 0.2473], ["H", 0.3333, 0.5, 0.2473], ["H", 0.5, 0.8333, 0.2473], ["H", 0.6667, 0.6667, 0.2473], ["H", 0.6667, 0.1667, 0.2473], ["H", 0.8333, 0.5, 0.2473], ["H", 0.0, 0.8333, 0.2473], ["H", 1.0, 0.3333, 0.2473], ["Al", 0.8067, 0.4868, 0.9426], ["Ca", 0.3162, 0.967, 0.6403], ["O", 0.3499, 0.3616, 0.9214], ["Ca", 0.475, 0.3086, 0.6806], ["Ca", 0.2605, 0.7293, 0.7636], ["Ca", 0.1858, 0.134, 0.9371], ["Al", 0.477, 0.5681, 0.7817], ["Al", 0.9437, 0.0253, 0.8817], ["O", 0.4521, 0.6686, 0.6735], ["Al", 0.6896, 0.8547, 0.8036], ["Al", 0.77, 0.3238, 0.7133], ["O", 0.0265, 0.4915, 0.8514], ["Ca", 0.8363, 0.7252, 0.775], ["Al", 0.6501, 0.5051, 0.6265], ["Ca", 0.2302, 0.3525, 0.884], ["O", 0.6108, 0.5256, 0.7754], ["O", 0.482, 0.4918, 0.9644], ["O", 0.9962, 0.0154, 0.6163], ["O", 0.3257, 0.768, 0.7181], ["O", 0.7899, 0.8907, 0.8968], ["O", 0.4946, 0.4356, 0.7192], ["Ca", 0.5241, 0.8225, 0.6359], ["Ca", 0.932, 0.3936, 0.7623], ["Al", 0.1779, 0.1579, 0.6378], ["Al", 0.5698, 0.8406, 0.7488], ["O", 0.8564, 0.1718, 0.6124], ["O", 0.4182, 0.9574, 0.8512], ["O", 0.6389, 0.2422, 0.6882], ["Al", 0.473, 0.7683, 0.9439], ["O", 0.5132, 0.0361, 0.9636], ["Ca", 0.6671, 0.0105, 0.8779], ["O", 0.6124, 0.8523, 0.7142], ["Ca", 0.3341, 0.4881, 0.6427], ["O", 0.1393, 0.7254, 0.8893], ["O", 0.8198, 0.1586, 0.9627], ["O", 0.1581, 0.7973, 0.6121], ["O", 0.8342, 0.6405, 0.9593], ["O", 0.6865, 0.1532, 0.9146], ["Al", 0.4836, 0.6184, 0.845], ["O", 0.0328, 0.1579, 0.9061], ["Al", 0.6309, 0.4691, 0.742], ["O", 0.4603, 0.9328, 0.6727], ["O", 0.6889, 0.1984, 0.8537], ["O", 0.1179, 0.3097, 0.7549], ["O", 0.6645, 0.3524, 0.618], ["Al", 0.1236, 0.9914, 0.6983], ["Al", 0.4414, 0.842, 0.8308], ["O", 0.6304, 0.8363, 0.9616], ["O", 0.7739, 0.6383, 0.7311], ["Ca", 0.9841, 0.8105, 0.6373], ["O", 0.513, 0.782, 0.8572], ["Al", 0.6739, 0.1651, 0.9497], ["O", 0.5562, 0.5305, 0.8601], ["Ca", 0.6403, 0.3036, 0.8892], ["O", 0.0016, 0.4803, 0.6118], ["Al", 0.9411, 0.6569, 0.7245], ["O", 0.0476, 0.8133, 0.7077], ["O", 0.5253, 0.9719, 0.7582], ["Ca", 0.9925, 0.3251, 0.9338], ["O", 0.8494, 0.2306, 0.7252], ["O", 0.4398, 0.6736, 0.761], ["O", 0.2849, 0.719, 0.8151], ["O", 0.0592, 0.0024, 0.8592], ["O", 0.3277, 0.64, 0.963], ["Ca", 0.2362, 0.961, 0.8746], ["O", 0.3443, 0.4112, 0.7953], ["O", 0.5042, 0.0007, 0.6152], ["O", 0.6998, 0.854, 0.6093], ["O", 0.0937, 0.4354, 0.8015], ["Al", 0.5207, 0.1319, 0.8399], ["O", 0.453, 0.6375, 0.9198], ["O", 0.6361, 0.4416, 0.9233], ["O", 0.5317, 0.1612, 0.8043], ["Al", 0.9778, 0.0319, 0.83], ["Ca", 0.1343, 0.6793, 0.9376], ["O", 0.13, 0.0054, 0.6611], ["Ca", 0.6295, 0.6538, 0.6956], ["O", 0.6597, 0.5189, 0.6624], ["Al", 0.8324, 0.0064, 0.6241], ["O", 0.3133, 0.6661, 0.6142], ["Al", 0.3405, 0.4905, 0.945], ["O", 0.447, 0.2205, 0.8554], ["Al", 0.3633, 0.9777, 0.9413], ["Al", 0.0313, 0.5427, 0.886], ["O", 0.3028, 0.106, 0.7082], ["Al", 0.6168, 0.0857, 0.7865], ["Ca", 0.1439, 0.6135, 0.6904], ["O", 0.3158, 0.0512, 0.915], ["Ca", 0.4949, 0.3618, 0.8203], ["Ca", 0.6689, 0.1472, 0.6461], ["O", 0.5567, 0.6775, 0.8114], ["O", 0.5044, 0.5055, 0.6132], ["Ca", 0.2422, 0.279, 0.7196], ["O", 0.8932, 0.2891, 0.66], ["O", 0.7563, 0.9837, 0.656], ["O", 0.0323, 0.0724, 0.7134], ["O", 0.1789, 0.3548, 0.9605], ["Al", 0.4596, 0.8016, 0.6941], ["O", 0.217, 0.8699, 0.9625], ["O", 0.7991, 0.1899, 0.7857], ["Ca", 0.9137, 0.1038, 0.7538], ["O", 0.0053, 0.0036, 0.9628], ["Ca", 0.8534, 0.475, 0.6575], ["O", 0.1441, 0.4901, 0.9038], ["O", 0.7212, 0.8696, 0.7677], ["O", 0.0643, 0.679, 0.6561], ["O", 0.6909, 0.3255, 0.9625], ["Ca", 0.6455, 0.6384, 0.9017], ["Al", 0.1626, 0.3282, 0.7896], ["O", 0.9723, 0.4911, 0.9603], ["O", 0.2664, 0.285, 0.6649], ["Ca", 0.883, 0.1209, 0.6894], ["Ca", 0.8864, 0.2662, 0.8296], ["O", 0.8097, 0.641, 0.6135], ["O", 0.8858, 0.4821, 0.9088], ["O", 0.9105, 0.5025, 0.7056], ["O", 0.5952, 0.9433, 0.8106], ["O", 0.3838, 0.2026, 0.9626], ["O", 0.0086, 0.6452, 0.7573], ["O", 0.1446, 0.4985, 0.6523], ["O", 0.0667, 0.1669, 0.8067], ["O", 0.2995, 0.1414, 0.6162], ["Ca", 0.4599, 0.0415, 0.7154], ["Al", 0.0124, 0.3445, 0.6322], ["Ca", 0.3334, 0.7015, 0.8888], ["Ca", 0.8307, 0.9776, 0.9402], ["O", 0.1419, 0.3011, 0.6171], ["Al", 0.1448, 0.6338, 0.6286], ["Al", 0.4821, 0.3596, 0.9433], ["O", 0.297, 0.5232, 0.8492], ["O", 0.399, 0.8504, 0.9249], ["Al", 0.1746, 0.5493, 0.8293], ["O", 0.6968, 0.3547, 0.7431], ["O", 0.8819, 0.0843, 0.853], ["O", 0.8533, 0.8789, 0.8129]]}, "definitions": "The barrier for holes is the channel's valence edge less the insulator's, and that for electrons is the insulator's conduction edge less the channel's. By our own rule, the glass's valence edge passes over one filled level for every 20 anions, which in oxides usually puts it 0.2 to 0.7 eV under the highest, and with nitrogen can put it further. Its conduction edge passes over up to as many empty levels that are spread over fewer than ten atoms.", "run_times": ["r²SCAN and HSE06 on the channel's crystal (4 atoms): 11 s on 16 vCPUs (Intel Xeon).", "melt, quench and vibrations of the glass with PET-MAD, 6 runs (117 atoms): 2,950 to 3,845 s each on 4 vCPUs (AMD EPYC).", "r²SCAN relaxation of the glass in the DFT code, 6 runs (117 atoms): 93 to 807 s each on 16 vCPUs (AMD EPYC, Intel Xeon).", "levels of the glass in the DFT code, once with HSE06 and twice with dielectric-dependent PBE0, 6 runs (117 atoms): 237 to 385 s each on 16 vCPUs (AMD EPYC, Intel Xeon).", "melt and quench of the insulator on the channel with PET-MAD, 10 runs (303 atoms): 1,383 to 2,163 s each on 16 vCPUs (AMD EPYC, Intel Xeon).", "r²SCAN relaxation of the stack in the DFT code, 10 runs (393 atoms): 383 to 1,047 s each on 16 vCPUs (AMD EPYC, Intel Xeon)."]}